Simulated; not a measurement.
{"formula": "CrB2", "space_group": "P6/mmm", "property": "sound speeds, the Debye temperature, and rough estimates of the thermal conductivity", "method": {"name": "Christoffel's equation for sound, starting from the crystal as relaxed in PBE+D3", "program": "dft", "run_in": "PBE+D3", "by_quantity": ["Debye temperature, longitudinal speed of sound, transverse speed of sound: PBE+D3, from the elastic constants"], "in_general": "The elastic constants, from strained cells in the ground state's own method, give the speeds and the Debye temperature. Cahill's model gives the conductivity of a glass, and Slack's formula a rough one for the crystal, with no scattering calculated and the anharmonicity guessed from Poisson's ratio. In our test on 51 measured crystals, with r²SCAN's elastic constants, Slack's was typically off by a factor of 2.6, either way. The ground state's own program gives the stresses. Our own scripts fit the elastic constants to them, and apply the published formulas."}, "structure": {"cell": {"a": 2.932, "c": 3.01}, "sites": [["Cr", "1a", 0, 0, 0], ["B", "2d", "1/3", "2/3", 0.5]], "relaxed_in": "PBE+D3", "starting_structure": "a measured one from the Crystallography Open Database"}, "values": {"longitudinal_sound_speed_of_a_polycrystal_in_km/s": 10.06, "shear_sound_speed_of_a_polycrystal_in_km/s": 6.14, "Debye_mean_of_the_sound_speeds_in_km/s": 6.75, "highest_sound_speed_in_any_direction_in_km/s": 10.87, "lowest_sound_speed_in_any_direction_in_km/s": 5.6, "acoustic_impedance_of_a_polycrystal_in_MRayl": 54.8, "Debye_temperature_from_the_elastic_constants_in_K": 1028, "least_lattice_thermal_conductivity_at_300_K_by_Cahill's_model_in_W/(m_K)": 1.89, "lattice_thermal_conductivity_at_300_K_by_Slack's_formula_in_W/(m_K)": null}, "notes_on_the_results": {"notes": ["Sound, from the elastic constants by the DFT code's PBE+D3: in a polycrystal 10.06 km/s lengthwise and 6.14 in shear, from a bulk modulus of 277 GPa, a shear modulus of 206 GPa and a density of 5.45 g/cm³. Its acoustic impedance is 54.8 MRayl.", "The three waves' speeds in km/s are 10.87, 6.74 and 5.60 along a; 9.27, 5.60 and 5.60 along c. Over all directions they range from 5.60 to 10.87.", "Debye temperature: 1028 K, from a mean speed of 6.75 km/s, which is over the single crystal's directions and weights the slowest waves most.", "Cahill's model gives 1.89 W/(m K) at 300 K for the conductivity that its lattice would have as a glass, which is roughly the least that it could have.", "In PBE+D3 it is a metal, whose electrons carry and scatter heat, so Slack's estimate is left out."]}, "run_times": {"this_calculation": ["PBE+D3 relaxation in a fixed cell for the elastic constants, 7 runs (12 atoms, 3,432 k-points, spin-polarised): from 85 s (4 steps) to 3.4 min (5 steps) on 16 vCPUs, summing to 17 min."]}}